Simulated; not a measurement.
{"property": "charge levels of a point defect", "host": "wurtzite AlN", "formula": "AlN", "space_group": "P6_3mc", "defect": "Cd on a site of Al", "symbol": "Cd_Al", "method": "The defects' values and the gaps are calculated by DFT, and not measured. The main ones are the hybrid HSE06's, with PBE0's and r²SCAN's beside them where those were obtained. The program is the DFT code, a plane-wave PAW code, at 420 eV, with one mean-value k-point in each supercell. In every functional the cell is held at r²SCAN's lattice, and the host's sites and the distances between them are r²SCAN's. At each charge r²SCAN relaxed many starts in the small cell (sites, bonds made or broken, spins and random moves), and the best of those in the main cell. HSE06 then relaxed the best few at the charges that might be stable, with further starts where a carrier might settle on one atom. PBE0, whose gap is wider, relaxed HSE06's lowest states again. Charged cells have Kumagai and Oba's correction (Phys. Rev. B 89, 195205), by our own code, with the static permittivity. Band edges are the perfect crystal's in the same functional, a hybrid's from a coarse mesh plus r²SCAN's change to a fine one, and they aren't shifted to the measured gap. As a check of the size, r²SCAN's lowest structures were relaxed again in the large cell. There is no spin–orbit coupling, dispersion term or vibrational energy. Each run's spin is collinear and fixed. Open shells with no net spin were tried only on dangling bonds in a covalent crystal, or where some moments had turned over by themselves. Holes on separate anions were mostly tried only with parallel spins, so their net spin is undecided.", "known_error": "Against 60 measured levels of pairs, most of them in Si and none a deep one in an oxide, this method's HSE06 missed by 0.09 eV on average and by at most 0.42, so close levels or spins may be in the wrong order, and 14 of the 60 came out metastable or at or beyond a band's edge. Against 18 measured binding energies HSE06 missed by 0.21 eV on average and by at most 0.74, nearly always binding too strongly. Other functionals' values weren't checked against measurements. Levels in wide-gap oxides and nitrides are probably less sure, since they move with the share of exact exchange. The large cell moved about 95% of r²SCAN's levels and bindings by 0.09 eV or less, though it tends to move a layered host's further. Searching 61 defects again, with three times the random moves, found a lower state in HSE06 for 5 of them, by 0.2 to 0.5 eV, and at 7 of 183 stable charges.", "definitions": "Each charge has the lowest sites, shape and spin that were found for it, so a level may join states on unlike sites. Levels are thermodynamic. Stable charges, structures and unlabelled values are HSE06's. A level at or just beyond an edge is of a localised state, and may lie inside the real gap, above all where HSE06's is too narrow. Another functional's values are for the same charges, from its own valence band, and may lie outside its own gap. They're left out where no such state was obtained in it, or its lowest isn't counted. A state isn't counted if a carrier has over 30% of its weight spread on the far half of the atoms, so shallow, hydrogen-like levels are missing, and such a donor or acceptor shows as charged across the gap. Nor is one in which the host breaks down at an extreme charge, by joining its anions with more holes than the parts bring or by further atoms leaving their sites, though most that have a milder charge's shape do count, as do most pairs with v_O at +2. Such states weren't searched in full. A state's energy is its cell's less the perfect cell's, with its electrons exchanged at the valence band's top and no reservoir for its atoms. Its nearest atoms are in Å from its middle. An atom's moment is the spin in its share of the cell, which can be a neighbour's dangling bond's. A small v is a vacancy.", "notes_with_values_in_HSE06_unless_they_name_another_method": [], "band_gap_eV": {"HSE06": 5.6, "PBE0": 6.32, "r2SCAN": 4.88}, "stable_charges_in_HSE06": [1, 0, -1], "charge_transition_levels": [{"transition": "(+1/0)", "above_valence_band_eV": {"HSE06": 0.37, "PBE0": 0.72, "r2SCAN": 0.02, "r2SCAN_in_the_large_cell": 0.0}, "below_conduction_band_in_HSE06_eV": 5.23}, {"transition": "(0/-1)", "above_valence_band_eV": {"HSE06": 1.0, "PBE0": 1.36, "r2SCAN": 0.64, "r2SCAN_in_the_large_cell": 0.66}, "below_conduction_band_in_HSE06_eV": 4.6}], "states": [{"method": "HSE06", "charge": 3, "stable_for_fermi_levels_eV": null, "net_spin_μB": 0, "structure": "One Cd lies on a 4-fold site of Al, with 4 N at 2.11 to 2.22 Å.", "energy_eV": {"HSE06": -7711.917}, "of_which_Kumagai_Oba_correction_eV": 1.904}, {"method": "HSE06", "charge": 2, "stable_for_fermi_levels_eV": null, "net_spin_μB": 3, "structure": "One Cd lies on a 4-fold site of Al, with 4 N at 2.15 to 2.17 Å. Its largest moments, in μB, are 0.56 on N, 0.55 on N, 0.55 on N, 0.51 on N and 0.16 on Cd.", "energy_eV": {"HSE06": -7713.704}, "of_which_Kumagai_Oba_correction_eV": 1.033}, {"method": "HSE06", "charge": 1, "stable_for_fermi_levels_eV": [0.0, 0.37], "net_spin_μB": 2, "structure": "One Cd lies on a 4-fold site of Al, with 4 N at 2.09 to 2.23 Å. Its largest moments, in μB, are 0.57 on N, 0.55 on N, 0.23 on N, 0.13 on N and 0.11 on Cd.", "energy_eV": {"HSE06": -7713.916}, "of_which_Kumagai_Oba_correction_eV": 0.326, "nearest_atoms": ["Cd 0.00 0.00 0.00", "N -0.08 2.00 -0.58", "N 1.69 -1.10 -0.58", "N -1.83 -1.08 -0.60", "N -0.06 -0.05 2.23"]}, {"method": "HSE06", "charge": 0, "stable_for_fermi_levels_eV": [0.37, 1.0], "net_spin_μB": 1, "structure": "One Cd lies on a 4-fold site of Al, with 4 N at 2.12 to 2.26 Å. Its largest moments, in μB, are 0.58 on N.", "energy_eV": {"HSE06": -7713.547}, "of_which_Kumagai_Oba_correction_eV": 0, "nearest_atoms": ["Cd 0.00 0.00 0.00", "N -1.77 -1.03 -0.57", "N 1.77 -1.03 -0.57", "N 0.00 2.05 -0.57", "N 0.00 0.00 2.26"], "next_state_found": {"method": "HSE06", "higher_by_eV": {"HSE06": 0.06}, "net_spin_μB": 1, "structure": "One Cd lies on a 4-fold site of Al, with 4 N at 2.12 to 2.25 Å. Its largest moments, in μB, are 0.61 on N."}}, {"method": "HSE06", "charge": -1, "stable_for_fermi_levels_eV": [1.0, 5.6], "net_spin_μB": 0, "structure": "One Cd lies on a 4-fold site of Al, with 4 N at 2.16 to 2.18 Å.", "energy_eV": {"HSE06": -7712.549}, "of_which_Kumagai_Oba_correction_eV": 0.069, "nearest_atoms": ["Cd 0.00 0.00 0.00", "N 1.76 -1.03 -0.71", "N -1.76 -1.02 -0.71", "N 0.00 2.04 -0.71", "N 0.00 0.00 2.18"]}, {"method": "HSE06", "charge": -2, "stable_for_fermi_levels_eV": null, "net_spin_μB": 1, "structure": "One Cd lies on a 4-fold site of Al, with 4 N at 2.21 to 2.45 Å. Of the host's other atoms, these have drawn together: Al–N from 3.08 to 2.19 Å. Its largest moments, in μB, are 0.24 on Cd, 0.15 on N and 0.10 on N.", "energy_eV": {"HSE06": -7705.897}, "of_which_Kumagai_Oba_correction_eV": 0.487}], "search": {"charges_tried": [-3, -2, -1, 0, 1, 2, 3], "r2SCAN_relaxations_in_the_small_cell": 384, "r2SCAN_relaxations_in_the_main_cell": 23, "HSE06_relaxations": 18}, "host_crystal": {"lattice": "relaxed in r²SCAN", "primitive_cell_Å": ["3.1066 0.0000 0.0000", "-1.5533 2.6904 0.0000", "0.0000 0.0000 4.9785"], "atoms_Å": ["Al 0.0000 1.7936 0.0010", "Al 1.5533 0.8968 2.4902", "N 0.0000 1.7936 1.9008", "N 1.5533 0.8968 4.3900"], "static_permittivity_in_r2SCAN_xx_yy_zz": [7.7, 7.7, 9.1], "supercells": {"small": {"atoms": 72, "nearest_image_Å": 9.6}, "main": {"atoms": 160, "nearest_image_Å": 12.4, "matrix": [[-4, 0, 0], [1, -2, 2], [2, 5, 0]], "k_point": [0.188, 0.145, 0.25]}, "large": {"atoms": 320, "nearest_image_Å": 15.9}}}, "run_times": ["search of many r²SCAN relaxations, four at a time, in the small cell, 7 runs (72 atoms): 378 to 1,049 s each on 16 vCPUs (AMD EPYC, Intel Xeon).", "r²SCAN relaxation, in the main cell, 24 runs: 26 to 252 s each on 8 vCPUs (AMD EPYC).", "HSE06 band edges, in the primitive cell (4 atoms): 8 s on 32 vCPUs (AMD EPYC).", "r²SCAN band edges, in the primitive cell, 2 runs (4 atoms): 6 to 10 s each on 32 vCPUs (AMD EPYC).", "HSE06 relaxation, in the main cell, 19 runs: 5 to 11 s each on one H100.", "r²SCAN relaxation, in the large cell: 29 s on 32 vCPUs (AMD EPYC).", "r²SCAN relaxation, in the large cell, 4 runs: 5 to 8 s each on one H100.", "PBE0 relaxation, in the main cell, 5 runs: 4 to 9 s each on one H100.", "PBE0 band edges, in the primitive cell (4 atoms): 9 s on 32 vCPUs (AMD EPYC)."]}